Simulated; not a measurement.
{"formula": "Y2CoSi2", "space_group": "C2/m", "property": "magnetic ground state among collinear orders", "method": {"name": "r²SCAN", "program": "dft", "known_error": "On metals of V to Ni other than oxides and halides in our tests, it told rightly whether a magnet has a net moment or is an antiferromagnet in 82 of 96, made strong magnets' net moments 14% too large on average, and gave moments to 13 of 22 that have no magnetic order. Its competing phases and elements may have used any of our builds. Put on one zero, their energies agreed within 0.13 meV per atom in nine of ten, but about one magnetic run in fifty ended in another state."}, "notes": ["The moments are spins alone, and a site's is that within a sphere whose radius is about 0.4 of its atom's shortest bond.", "A label such as Y2 counts that element's sites, in the structure's order.", "The polarisation is averaged over about 0.1 eV.", "Moments that are too large can reverse the polarisation's sign, as they do in iron.", "r²SCAN puts the magnetic metals Cr, Fe and Co too low in energy beside many of their compounds, so one that has been made can seem unstable, most of all where that element is among its competing phases.", "In our tests r²SCAN made most magnetic metals' net moments too large, a few by over half. A weak moment can be several times too large, and even a large one may not be real."], "caution": "Some of these results are doubtful; see the notes after them.", "values": {"magnetic_order": "ferromagnetic", "kind_of_order_is_decided_in_this_method": true, "net_moment_μB_per_formula_unit": 1.32, "magnetisation_T": 0.16, "site_moments_μB": {"Y2": 0.13, "Co": 0.93}, "spin_polarisation_at_fermi_level_percent": 27, "list_of_orders": [{"order": "parallel spins", "energy_meV_per_magnetic_atom": 0}, {"order": "spins opposed in none of the Co–Co pairs at 3.12 Å, all at 4.96 Å and all at 6.62 Å", "energy_meV_per_magnetic_atom": 7.3}, {"order": "spins opposed in none of the Co–Co pairs at 3.12 Å, all at 4.96 Å and half at 6.62 Å", "energy_meV_per_magnetic_atom": 7.9}, {"order": "spins opposed in none of the Co–Co pairs at 3.12 Å, all at 4.96 Å and none at 6.62 Å", "energy_meV_per_magnetic_atom": 11.5}, {"order": "spins opposed in all of the Co–Co pairs at 3.12 Å, all at 4.96 Å and none at 6.62 Å", "energy_meV_per_magnetic_atom": 58}]}, "structure": {"cell": {"a": 10.43, "b": 4.149, "c": 9.994, "beta": 119.15}, "sites": [["Y", "4i", 0.001, 0, 0.328], ["Y", "4i", 0.1878, 0, 0.1027], ["Co", "4i", 0.2721, 0, 0.6259], ["Si", "4i", 0.3448, 0, 0.4349], ["Si", "4i", 0.4988, 0, 0.1263]], "relaxed_in": "r²SCAN", "starting_structure": "a calculated one from the Materials Project"}, "ground_state": {"method": "r²SCAN", "program": "dft", "energy_above_hull_meV_per_atom": 18}, "notes_on_the_results": {"notes": ["By their coarse meshes of k-points, the list's energies can be several meV off.", "This is the lowest state found from 14 collinear starts. The list's distances and energies, per Co, are from rougher runs with fewer k-points, on the structure relaxed from parallel spins. With the two compared states relaxed and with the full k-points, the best other state lies 4.2 meV per Co higher. The list leaves out further states, from +15.5 up."]}}